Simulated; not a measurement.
{"formula": "YVO4", "space_group": "I4_1/amd", "property": "refractive index and optical absorption", "method": {"name": "r²SCAN by independent particles, moved to HSE06's gap, without excitons, local fields, phonons or spin–orbit coupling", "program": "dft", "known_error": "In our tests on 54 crystals with direct gaps over 1.2 eV, it missed the refractive index measured below the gap by 3% on average, while Abbe numbers were about a quarter too high, and absorption near the edge was often only half the measured."}, "notes": ["The onsets share the error of HSE06's gap. In our tests on 35 oxides of early transition metals to which it gave over 4 eV, HSE06's gap was always wider than the measured one, mostly an edge of absorption, by 1.0 eV on average.", "The remaining notes are on the crystal's structure and ground state.", "In our tests on thirteen oxides of pentavalent V, the gap in r²SCAN was from 13% narrower than the measured one to 30% wider, and more often wider."], "caution": "The crystal's structure or ground state is in some doubt; see the notes after the results.", "values": {"refractive_index_at_long_wavelengths": 2.03, "electronic_permittivity": 4.1, "refractive_index_at_589_nm": 2.08, "refractive_index_at_589_nm_by_polarisation": {"across c": 2.01, "along c": 2.2}, "birefringence_at_long_wavelengths": 0.168, "birefringence_at_589_nm": 0.182, "abbe_number": 28, "onset_of_direct_absorption_at_1_per_μm_eV": 4.85, "onset_above_band_gap_eV": 0.36, "onset_of_direct_absorption_at_10_per_μm_eV": 5.24, "direct_absorption_at_589_nm_per_μm": 0, "efficiency_of_an_ideal_solar_cell_0.5_μm_thick_by_direct_absorption_percent": 0.0}, "measured": ["The measured optical gap is 3.78 eV, at an unstated temperature, by optical absorption, on a single crystal, taken here to be of the form with space group I4_1/amd (Panchal et al., arXiv:1201.5248, 2012).", "The measured refractive index is 2.165, for light of 1,064 nm polarised along c, by the minimum deviation method, on a single crystal (Kuwano and Saito, The Review of Laser Engineering, 1990).", "The measured refractive index is 1.957, for light of 1,064 nm polarised in the basal plane, by the minimum deviation method, on a single crystal (Kuwano and Saito, The Review of Laser Engineering, 1990).", "A measured optical gap includes the effect of vibrations, which usually narrow it, by as much as 1 eV in the widest gaps. The exciton's binding lowers it too, and only some calculations include that. It can lie above a calculated one where the gap is indirect or forbidden, or where it is read from a Tauc plot, which depends on the kind of transition that is assumed.", "An index that is measured with visible or near-infrared light lies above its long-wavelength limit, and the more so the nearer the light is to the gap.", "Measured: refractive index 1.98 (zircon type, at 589 nm, synthetic).", "Measured: refractive index 1.9929 (at 632.8 nm, in the basal plane, 298 K).", "Measured: refractive index 2.168 (single crystal, at 1064 nm, along c, 300 K).", "Measured: refractive index 1.95 (zircon type, single crystal, at 1300 nm, in the basal plane).", "Measured: refractive index 2.1 (tetragonal, single crystal, average index).", "Measured: refractive index 2.1652 (at 1064 nm, along c, minimum deviation).", "Measured: size of the birefringence 0.2225 (single crystal, at 633 nm, 298 K).", "Measured: size of the birefringence 0.23 (tetragonal, single crystal, at 589 nm)."], "structure": {"origin_choice": 2, "cell": {"a": 7.129, "c": 6.284}, "sites": [["Y", "4a", 0, 0.75, 0.125], ["V", "4b", 0, 0.25, 0.375], ["O", "16h", 0, 0.066, 0.2014]], "relaxed_in": "r²SCAN", "starting_structure": "a measured one from the Crystallography Open Database"}, "ground_state": {"method": "r²SCAN", "program": "dft", "energy_above_hull_meV_per_atom": 0, "magnetic_order": "none"}, "notes_on_the_results": {"notes": ["Every transition is moved up by 1.15 eV, which makes the least direct gap 4.49 eV, as in HSE06. That is also its band gap.", "The transition across r²SCAN's least direct gap, at Γ, is forbidden or nearly so: its Kane energy 2|p|²/m is under 0.01 eV. The first transition at that point whose mean Kane energy is 1 eV or more lies 0.45 eV higher.", "Direct absorption that is under 1 per μm, but can still matter in a thick piece, begins at the least direct gap of 4.49 eV.", "The polarisations' onsets lie close together: their spread, from where one reaches 1 per μm to where all do, is 0.07 eV.", "Up to 11 eV, the mean ε₂, smoothed, has peaks of 5.8 at 5.6 eV, 4.1 at 6.3 eV, 6.4 at 8.1 eV and 5.2 at 10.3 eV.", "The remaining notes are on the crystal's structure and ground state.", "Only estimates put some other structures of this formula higher, so one may still be lower. They rest on stored DFT results in the DFT code's r²SCAN and the DFT code's r²SCAN+rVV10, shifted by a fit to the scale of the DFT code's r²SCAN. Only the shift depends on structures that a learned potential relaxed."]}, "run_times": {"this_property": ["HSE06 single point with band energies (12 atoms, 32 k-points, bands at 1 k-point): 14 s on 16 vCPUs (AMD EPYC).", "r²SCAN single point with independent-particle optics, 2 runs (12 atoms, 5×5×5 k-mesh): 14 s (1 k-point for the optics, 40 empty bands) and 49 s (56 empty bands) on 4 vCPUs.", "Together these used 7.9 vCPU-minutes."]}}